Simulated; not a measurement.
{"formula": "Mg2CoNpO6", "space_group": "R3", "property": "effective masses", "method": {"name": "r²SCAN+U without spin–orbit coupling or phonons, as the bare bands' conductivity masses, averaged over each edge's carriers at 300 K", "program": "The DFT code and BoltzTraP2 26.3.1"}, "notes": ["A carrier's mass is the harmonic mean over directions.", "The distance to the next band is the least at one k-point, among the states within 0.1 eV of the edge.", "A density-of-states mass is that of one band with both spins which would hold as many carriers.", "The moments are held in their order, which a real crystal may have lost at 300 K. Another order, even of nearly the same energy, can halve or double a heavy mass.", "These masses can depend strongly on the U, and with the same U two codes differed by a quarter in one of our tests. Real carriers in such a crystal may hop as small polarons, which are left out.", "In reality an actinide's 5f bands are much changed by spin–orbit coupling and by correlation, which are left out, so the figures for any edge that is made of them are only a rough guide.", "Coordinates of k are in the reciprocal axes of the conventional cell.", "The remaining notes are on the crystal's structure and ground state.", "A partly filled 5f shell has several states in r²SCAN, and a calculation can end in one that is up to 0.1 eV per atom above the lowest, with another gap and another ranking of the magnetic orders.", "The ground state's moments on neptunium are the spins alone, without the orbital moments that spin–orbit coupling brings. The real moments on neptunium, and their order, may be quite different, or they may vanish.", "r²SCAN puts the filled 5f levels of neptunium too high and the empty ones too low, so the real gap may be much wider than r²SCAN's, as it was by 1.5 to 2 eV in our tests of three dioxides.", "With spin–orbit coupling a gap in r²SCAN+U is usually too narrow, so it needn't be nearer the real one than the gap without.", "r²SCAN+U can choose the wrong magnetic order, or give one to a crystal that really has none."], "caution": "Some of these results are doubtful; see the notes after them.", "values": {"electron_mass_mₑ": 4.2, "electron_masses_by_direction_mₑ": {"in the ab plane": 4.0, "along c": 4.9}, "electron_density_of_states_mass_mₑ": 2.4, "effective_density_of_conduction_states_at_300_K_per_cm3": 9.1e+19, "conduction_bottom_at": "zone-boundary point k = (0, 0, 1.5)", "distance_to_the_next_conduction_band_of_its_spin_eV": 0.14, "distance_to_the_conduction_bottom_of_the_other_spin_eV": 0.27, "hole_mass_mₑ": 32, "hole_masses_by_direction_mₑ": {"in the ab plane": 33, "along c": 31}, "hole_density_of_states_mass_mₑ": 21, "effective_density_of_valence_states_at_300_K_per_cm3": 2.4e+21, "valence_top_at": "zone-boundary point k = (0, 0.5, 1)", "distance_to_the_next_valence_band_of_its_spin_eV": 0.0, "distance_to_the_valence_top_of_the_other_spin_eV": 0.07}, "structure": {"cell": {"a": 5.276, "c": 14.198}, "sites": [["Mg", "3a", 0, 0, 0], ["Mg", "3a", 0, 0, 0.4938], ["Co", "3a", 0, 0, 0.2063], ["Np", "3a", 0, 0, 0.7001], ["O", "9b", 0.0312, 0.358, 0.7703], ["O", "9b", 0.0337, 0.6682, 0.2723]], "relaxed_in": "r²SCAN+U (U = 2.3 eV on Co)", "starting_structure": "a calculated one from the Alexandria database"}, "ground_state": {"method": "r²SCAN+U", "program": "dft", "energy_above_hull_meV_per_atom": 39, "magnetic_order": "ferromagnetic"}, "notes_on_the_results": {"notes": ["HSE06 puts the valence top near k = (0, 0.25, 1.25), so the holes' masses may differ from these."], "on_the_method": {"known_error": "We have no test on magnets or on bands as narrow as its electrons' and holes', whose masses depend strongly on the functional and the U, and whose real carriers often hop as small polarons."}}, "run_times": {"this_property": ["r²SCAN+U single point with band energies, 5 runs (10 atoms, 8×8×8 k-mesh, spin-polarised): from 25 s (bands at 297 k-points) to 96 s (bands at 320 k-points) on 16 vCPUs, summing to 4.5 min.", "BoltzTraP2, band interpolation and Boltzmann transport (10 atoms, 11 bands, 362 irreducible k-points): 16 s on 4 vCPUs (Intel Xeon).", "Together these used 74 vCPU-minutes."]}}